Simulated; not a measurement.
{"formula": "CsAuPSe2S", "space_group": "C2/m", "property": "band gap under pressure", "method": {"name": "r²SCAN+rVV10, from cells of slightly less and more volume with the shape and atoms relaxed, at 0 K", "program": "dft", "known_error": "In our tests of r²SCAN on nine mostly stiff crystals without moments, the gap's dE/d ln V was on average 1.0 eV from the measured one and its dE/dP 7 meV per GPa, though a soft crystal's error per GPa can be many times that."}, "notes": ["The slopes leave out spin–orbit coupling, which can change them.", "The remaining notes are on the crystal's structure and ground state.", "The gap in r²SCAN+rVV10 is typically 20 to 30% too narrow, by our tests."], "caution": "Some of these results are doubtful; see the notes after them.", "values": {"gap_slope_with_pressure_meV_per_GPa": -79.5, "gap_slope_with_log_volume_eV": 1.33, "least_direct_gap_slope_with_log_volume_eV": 0.76, "hydrostatic_bulk_modulus_GPa": 16.8}, "structure": {"cell": {"a": 12.617, "b": 7.316, "c": 8.141, "beta": 112.42}, "sites": [["Cs", "4i", 0.2038, 0, 0.7573], ["Au", "4g", 0, 0.2457, 0], ["P", "4i", 0.4751, 0, 0.351], ["Se", "8j", 0.0668, 0.248, 0.3202], ["S", "4i", 0.3063, 0, 0.2296]], "relaxed_in": "r²SCAN+rVV10", "starting_structure": "a calculated one from the Open Quantum Materials Database"}, "ground_state": {"method": "r²SCAN+rVV10", "program": "dft", "energy_above_hull_meV_per_atom": 0, "band_gap_eV": 1.48, "band_gap_with_spin_orbit_eV": 1.46, "magnetic_order": "none"}, "notes_on_the_results": {"notes": ["With 2% less and more volume (steps of 0.02 in ln V), and the shape and atoms relaxed, the pressure changes by +0.35 and −0.32 GPa, which is a bulk modulus of 16.8 GPa. Each 1% of volume changes a by 0.47%, b by 0.30% and c by 0.12%, and the angles too.", "The r²SCAN+rVV10 gap changes by −26 meV when squeezed and by +27 meV when stretched, so dE/d ln V is 1.33 eV and dE/dP is −79.5 meV per GPa.", "The least direct gap changes by −14 meV when squeezed and by +16 meV when stretched, so its dE/d ln V is 0.76 eV and its dE/dP is −45.1 meV per GPa.", "A slope of under 1 eV in the volume is within the method's error, so even its sign is unsure."]}, "run_times": {"this_property": ["r²SCAN+rVV10 relaxation in a fixed cell, 9 runs (12 atoms, 5×5×5 k-mesh): from 16 s (1 step) to 40 s (7 steps) on 16 vCPUs (Intel Xeon), summing to 4.2 min.", "r²SCAN+rVV10 single point with band energies, 3 runs (12 atoms): from 5 s (24 k-points, bands at 36 k-points) to 10 s (30 k-points, bands at 36 k-points) on 16 vCPUs (Intel Xeon), summing to 25 s.", "Together these used 75 vCPU-minutes."]}}